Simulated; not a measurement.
{"formula": "Sr2MgAu4Al3", "space_group": "P-4m2", "property": "optical response and colour of a metal", "method": {"name": "r²SCAN", "program": "dft", "known_error": "In our tests on 21 metals, its reflectance near 633 nm missed the measured one by 4 percentage points in the median, but by 19 to 28 in copper, TiN and AuAl₂, and in an earlier test by 38 in VN."}, "notes": ["The spectrum is that of independent particles, without local fields or spin–orbit coupling. The free electrons' damping isn't calculated, but taken as 0.1 eV. The transitions between bands are smeared by 0.1 eV, and their lifetimes, which would smooth peaks and dips, are left out.", "A reflectance is a flat surface's at normal incidence, and the colour is that of its mirror reflection in daylight. They and ε are means over polarisations. The film is free-standing and has that mean ε, and the sunlight is AM1.5G. The sphere is far smaller than the wavelength, and a value for a range is a mean over photon energy.", "r²SCAN puts the filled d bands of Au too high, so any transitions from them begin too low, in a true metal by some tenths of an eV.", "The lowest plasmon is taken as the first energy at which ε₁ rises through zero with an ε₂ under 2, or under 5 if that zero is sharp. The strongest peak of energy loss can lie far higher. Over 8 eV ε₁ often grazes zero, so the plasmon can be many eV wide, and another zero could have counted. Its energy hasn't been tested against measurement."], "structure": {"cell": {"a": 4.567, "c": 10.482}, "sites": [["Sr", "2g", 0, 0.5, 0.2577], ["Mg", "1a", 0, 0, 0], ["Au", "1c", 0.5, 0.5, 0.5], ["Au", "1d", 0, 0, 0.5], ["Au", "2g", 0, 0.5, 0.8645], ["Al", "1b", 0.5, 0.5, 0], ["Al", "2g", 0, 0.5, 0.6205]], "relaxed_in": "r²SCAN", "starting_structure": "a calculated one from the Alexandria database"}, "values": {"unscreened_plasma_energy_of_free_electrons_eV": 4.73, "least_unscreened_plasma_energy_over_polarisations_eV": 3.88, "polarisation_of_plasmon_and_onset": "across c", "lowest_plasmon_eV": 8.47, "interband_onset_eV": null, "reflectance_percent": {"450 nm": 70, "550 nm": 69, "633 nm": 71, "650 nm": 71}, "permittivity_at_633_nm": {"ε1": -13, "ε2": 15}, "interband_ε2": {"0.5 eV": 111, "0.75 eV": 48, "1 eV": 35, "1.25 eV": 28, "1.5 eV": 27, "2 eV": 14, "3 eV": 4.7, "5 eV": 5.2}, "plasmonic_quality_−ε1/ε2_at_633_nm": 0.89, "colour_CIELAB": {"L*": 87, "a*": 2, "b*": 0, "C*": 2}, "sunlight_absorbed_by_an_opaque_piece_percent": 28, "daylight_through_a_10_nm_film_percent": 31, "width_of_hyperbolic_range_eV": 0.0, "absorption_of_a_small_sphere_in_water_um2_per_um3": {"400 to 700 nm": 24, "700 to 1350 nm": 4.0}, "mean_interband_ε2_from_800_to_2500_nm": 42}, "ground_state": {"method": "r²SCAN", "program": "dft", "energy_above_hull_meV_per_atom": 12, "magnetic_order": "none"}, "notes_on_the_results": {"notes": ["The free electrons' plasma energy is 4.73 eV (5.1 across c and 3.9 along c). The plasmon is given for light polarised across c, where the crystal conducts best. That polarisation's ε₁ first rises through zero at 4.49 eV, but with an ε₂ of 3.6 that is too damped to count as a plasmon. With such a loss a zero counts only if its width is under a fifth of its energy, and this one's width is 2.31 eV. The lowest zero that is sharp, or has little loss, is the plasmon at 8.47 eV.", "Up to 8 eV, the mean ε₂ of the transitions between bands has a local peak of 5.4 at 5.4 eV. For light polarised across c, the ε₂ of the transitions between bands is already over 1 at 0.3 eV, the lowest energy that is looked at, so no onset is given. A clear window, in which it stays under 1 just above the plasmon, is looked for only where the plasmon lies under 5 eV.", "At 633 nm, depending on the polarisation, it reflects 68% across c and 76% along c, a contrast of 8 points.", "Between 0.5 and 5 eV, a small sphere of it in water absorbs with its most prominent peak at 3.31 eV, where its cross-section for each volume is 95 μm² per μm³ and ε is −2.9 + 2.1i for the polarisation that absorbs most. The sphere's plasmon needs ε₁ near −3.5 and a small ε₂.", "From 3.82 eV to 4.49 eV, ε₁ is negative for one polarisation and positive for another, and that is the widest of several such stretches. But to count as hyperbolic it has to be larger in size than ε₂ in both, and no such range is 0.05 eV wide. Within that stretch it comes nearest at 4.15 eV, where ε is −1.0 + 3.4i across c and 1.2 + 3.8i along c."]}, "run_times": {"this_property": ["r²SCAN single point with independent-particle optics (10 atoms, 294 k-points, 147-point k-mesh for the optics, 134 bands, k·p interpolation between the k-points): 88 s on 4 vCPUs (AMD EPYC)."]}}